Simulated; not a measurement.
{"formula": "Sr2Si2Se5", "space_group": "P2_1/c", "property": "point defect", "of": {"defect": "Br on Se's site", "site": ["Se", "4e", 0.3311, 0.5086, 0.2872]}, "method": {"name": "HSE06 supercell at one k-point, with the atoms held where r²SCAN+rVV10 left them after a search in PBEsol, and corrected for its size", "program": "VASP 6.6.1, with our DFT code for the band gap and the permittivities, and pydefect 0.10.1 for the correction"}, "notes": ["Charges from +1 to −1 were calculated, in a supercell of 72 atoms whose images lie 12.0 Å apart. There, at one mean-value k-point, away from Γ, VASP relaxed twelve defect structures with PBEsol, and then, with r²SCAN+rVV10, the best at each charge that the defect held. A relaxation stops, often at its first step in the second functional, once it is predicted to gain under 4 meV more in the first or 8 meV in the second, and that gain is counted. One that runs out of steps may have up to 50 meV left. The size correction (after Kumagai and Oba) uses a static permittivity of 10.3 to 12.6 by axis. Of three sites it is on the one that is lowest at a charge of +1, by 0.63 and 0.83 eV in PBEsol. Its other charges were started only there, and on another site its levels may differ. Of the five sites that Se has, only three were calculated.", "Only the nearest neighbours are listed, so longer bonds may be left out.", "The remaining notes are on the crystal's structure and ground state.", "The gap in r²SCAN+rVV10 is typically 20 to 30% too narrow, by our tests."], "caution": "Some of these results are doubtful; see the notes after them.", "structure": {"cell": {"a": 8.367, "b": 12.18, "c": 12.033, "beta": 130.97}, "sites": [["Sr", "4e", 0.0165, 0.1614, 0.4681], ["Sr", "4e", 0.4546, 0.6987, 0.521], ["Si", "4e", 0.161, 0.0507, 0.1583], ["Si", "4e", 0.49, 0.0174, 0.6911], ["Se", "4e", 0.0735, 0.2001, 0.2193], ["Se", "4e", 0.0937, 0.0845, 0.9386], ["Se", "4e", 0.2602, 0.5557, 0.9646], ["Se", "4e", 0.3311, 0.5086, 0.2872], ["Se", "4e", 0.4732, 0.7055, 0.7935]], "relaxed_in": "r²SCAN+rVV10", "starting_structure": "a guess, made by putting other elements into another crystal's structure, and relaxing or resizing it with learned potentials"}, "values": {"host_band_gap_eV": 2.85, "stable_charges": null, "transition_levels": [{"charges": "+1/-1", "above_valence_band_eV": null, "below_conduction_band_eV": null}]}, "ground_state": {"method": "r²SCAN+rVV10", "program": "our DFT code", "energy_above_hull_meV_per_atom": 0, "magnetic_order": "none"}, "notes_on_the_results": {"notes": ["VASP then ran HSE06 on four of the defect's structures and on the perfect cell, with the atoms held. Those are the states that were stable in r²SCAN or might become so, and the hybrid hasn't tested any other charge. The valence-band top is the perfect cell's highest level, moved by r²SCAN's step from its k-point to the true top, and the gap of 2.8 eV is HSE06's by our DFT code.", "As the Fermi level rises through the gap, the defect's charge seems to go from +1 to −1. (+1/−1) isn't settled: at a charge of 0, the study in r²SCAN, with self-interaction taken out, traps its electron, and the hybrid binds it less than that study does, and by under 0.6 eV if at all, on a structure from that study. Whatever that state's energy, the charges +1 and −1 cross 2.50 eV above the valence-band top and 0.35 eV below the conduction-band bottom, so the donor level is at least that deep. The charge of −1 may not be stable at all, since the state at a charge of 0 may lie lower.", "Counting from the valence-band top, the study from r²SCAN+rVV10's energies, in the same gap, has (+1/0) at 2.32 eV; (0/−1) unsettled at 2.55 eV. That study's energy at a charge of 0 isn't plain r²SCAN's, whose self-interaction tends to spread a carrier. The trapped electron's energy is taken from its orbital, as calculated in the same structure without that carrier. Not all of that study's levels are settled.", "At a charge of +1, it has 4 Sr at 3.06 to 3.73 Å, 1 Si at 3.50 Å and 5 Se at 3.57 to 3.73 Å, where Se had 1 Si at 2.28 Å, 4 Sr at 3.08 to 3.56 Å and 5 Se at 3.54 to 3.75 Å, and one Si atom has moved 1.1 Å away from the defect's site. At a charge of −1, it has 1 Si at 3.02 Å, 4 Sr at 3.05 to 3.61 Å and 3 Se at 3.32 to 3.65 Å, where Se had 1 Si at 2.28 Å and 4 Sr at 3.08 to 3.56 Å, and lies 0.7 Å off the site.", "With self-interaction taken out, the study in r²SCAN traps an electron 0.53 eV from the conduction-band bottom, at a charge of 0. Methods can differ by half an eV or more on such a carrier, even on one structure.", "These further numbers aren't settled. A state at a charge of 0 isn't counted, since a carrier is bound less than in r²SCAN with its self-interaction taken out. If it is counted, then by HSE06's own states, at +1, 0 and −1, the metastable (+1/0) lies 0.26 eV below the conduction-band bottom.", "HSE06 often makes so wide a gap too narrow, by a few tenths of an eV or, in the widest, by over 2 eV, so levels may lie further from one edge or both than is given, and one just inside the true gap may be missed."], "on_the_method": {"known_error": "Twenty donors' levels were 0.13 eV from measured ones on average, but the eight deeper than 0.1 eV were 0.3 off and the worst 1.2."}}, "run_times": {"this_property": ["Our DFT code, r²SCAN single point (36 atoms, 12 k-points): 27 s on 4 vCPUs (AMD EPYC).", "Our DFT code, r²SCAN single point (36 atoms, 54 k-points): 24 s on 16 vCPUs (AMD EPYC).", "Our DFT code, r²SCAN single point with band energies, 4 runs (36 atoms): from 17 s (12 k-points, bands at 15 k-points) to 50 s (12 k-points, bands at 55 k-points) on 16 vCPUs, summing to 2.3 min.", "Our DFT code, HSE06 single point with band energies (36 atoms, 8 k-points, bands at 6 k-points): 12 min on 32 vCPUs (Intel Xeon).", "Our DFT code, r²SCAN DFPT Γ-point phonons, permittivity and Born charges with their ground state (36 atoms, 24 k-points, further k-points of its own for the field's response): 7.5 min on 16 vCPUs (Intel Xeon).", "pydefect, finite-size charge corrections, 28 runs: 2 to 3 s each on 4 vCPUs, summing to 64 s.", "Its runs, timed or not, include those on the perfect crystal, and the semilocal search for the defect's structures."]}}